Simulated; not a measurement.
{"material": "amorphous SiO₂/largely crystalline HfO₂ with an oxide layer of 75% Ba and 25% Yb", "family": "dipole layers between amorphous silica and largely crystalline hafnia", "design": {"dopant": "Yb", "codopant": "Ba", "share": 75}, "added_cations_1e14_per_cm2": {"Ba": 5.44, "Yb": 1.81}, "method": "Learned potentials made this structure. NEP89 quenched the two films, and PET-MAD relaxed them, and then, with every mass set to 25 u, melted the middle of the stack at 5000 K, held it at 3200 K for 4.5 ps, cooled it to 1400 K in 9 ps and then to 100 K, and relaxed it. r²SCAN in VASP at 420 eV (PAW, Γ point, dipole correction) then relaxed it for up to 12 steps, towards 0.12 eV/Å. Atoms tagged 0 stayed where the potentials put them, and those tagged 2 moved as one body. A threshold shift is the vacuum step of a blank, which is the same stack with a layer of HfO₂, less this stack's. The learned potential is poor for open 4f shells, so it melted Lu in place of Yb, and only the DFT relaxation tells the two apart. There Yb is trivalent, with its 4f electrons held in the core, so their levels are left out of the gap. Our DFT code has no PAW file of Eu, Gd or Yb with 4f in the core, so VASP calculated these cells. The undoped ones are our DFT code's.", "check_against_measurements": "This method missed its check: for six elements, differences between mean shifts were 0.32 V off, where 0.25 was allowed and predicting no change gives 0.44. That supports a large change's direction, and not its size. The other quantities are unchecked. No measured shift was compared for Ba. No measured shift was compared for Yb.", "limits": "There is no silicon channel, gate metal or fixed charge, and the layer was put at the interface by hand. The potentials have no explicit long-range electrostatics. PET-MAD's energies favour large dipoles more than r²SCAN's do, so it probably exaggerates differences between layers. The slab's free faces can set its gap. The melt's height is fixed by an assumed volume for each oxide, which the added thickness mostly repeats.", "note": "This is one small glass. Its step scatters from glass to glass by 0.6 to 1.2 V, depending on the layer, so only the mean of many is a prediction. A state's shares are of its weight inside VASP's PAW spheres, and another division would give other shares.", "zero_of_the_shifts": "The blank only adds HfO₂ to HfO₂, which should shift nothing, yet its vacuum step lies 0.26 ± 0.05 V from that of the stack with no layer, for an unknown cause. So the zero of these shifts is unsure by about that much, and those from the blank were mostly more negative than the measured ones.", "threshold_shift_of_all_cells_V": {"mean": -1.179, "standard_error": 0.086, "cells": 127, "mean_from_the_stack_with_no_layer": -0.911}, "r2SCAN": {"vacuum_step_hafnia_less_silica_eV": -0.89, "slab_gap_eV": 3.912, "highest_filled_state_shares": {"O": 0.93, "Si": 0.0, "Hf": 0.06, "Ba": 0.01, "Yb": 0.01}, "lowest_empty_state_shares": {"O": 0.16, "Si": 0.0, "Hf": 0.84, "Ba": 0.0, "Yb": 0.0}, "threshold_shift_V": -0.611, "largest_force_left_eV_per_angstrom": 0.197, "dopants": {"Ba": {"effective_coordination_number": 5.0, "oxygen_bond_angstrom": 2.687, "share_of_its_oxygens_on_Si": 0.61, "share_of_its_oxygens_on_Hf": 0.57}, "Yb": {"effective_coordination_number": 5.47, "oxygen_bond_angstrom": 2.215, "share_of_its_oxygens_on_Si": 0.18, "share_of_its_oxygens_on_Hf": 0.91}}, "Si_O_Si_bridges": 41, "oxygens_on_one_Si": 14, "O_O_bonds": 0}, "structure_from_the_learned_potentials": {"cell_angstrom": [10.5, 10.5, 30.0], "elements": "O Si O O O O Si O O O Si O O O Si O O Si O Si O Si O O O Si O Si Si O Si Si O O O O Si O O O O O Si O O O O O Si Si Si Si O O O O O O O O Si O O Si Si Si O O Si O Si O O Hf O Hf Hf Hf Hf O Hf O Hf Hf O O Hf O Hf O Hf O Hf O O Hf O O O Hf O Hf O O O O O O O O O O Hf O O O O O O O O O O O Hf Hf Hf O Hf O O Hf O O O O Hf O Hf O Hf O O O Ba O Ba O O O O O Ba O Ba Yb Ba O Yb O Ba", "tags": "01010000100110100100010101110100001000111101111011010101101111101001001111221122122112121211222211111221222112212122211112221221111212111222212111111111111111111", "positions_angstrom": [[2.121, 7.28, 5.443], [5.748, 8.543, 10.122], [10.264, 1.556, 8.178], [1.944, 1.298, 15.114], [2.691, 8.242, 7.932], [8.355, 8.876, 6.998], [4.831, 10.38, 6.327], [0.05, 10.174, 6.217], [1.304, 9.746, 13.708], [6.27, 8.581, 8.565], [0.687, 0.964, 6.954], [4.137, 8.241, 10.118], [1.261, 2.355, 10.194], [10.127, 7.461, 5.814], [3.012, 7.44, 10.92], [0.096, 8.623, 8.23], [5.405, 4.219, 6.593], [6.23, 5.648, 10.151], [1.073, 3.748, 7.783], [0.381, 2.865, 8.937], [3.674, 9.359, 5.748], [8.93, 4.609, 10.692], [3.021, 3.514, 5.92], [10.133, 2.796, 13.586], [0.8, 4.905, 5.459], [8.49, 5.418, 14.992], [5.642, 4.652, 11.288], [2.456, 0.441, 13.843], [0.868, 6.426, 6.027], [3.453, 3.286, 11.257], [1.425, 3.586, 6.208], [3.498, 0.993, 8.549], [4.831, 1.484, 5.853], [4.603, 10.494, 7.919], [6.248, 9.777, 10.961], [6.742, 6.724, 6.836], [9.913, 8.779, 6.768], [4.023, 2.496, 8.151], [3.351, 0.867, 10.14], [2.215, 1.388, 12.502], [0.317, 7.167, 20.682], [8.328, 3.546, 11.746], [6.857, 8.356, 7.08], [7.735, 5.211, 9.802], [3.327, 5.892, 11.282], [9.763, 3.78, 9.6], [7.852, 1.548, 13.333], [1.055, 6.288, 7.645], [4.139, 4.623, 11.896], [9.635, 7.017, 12.532], [1.317, 7.613, 8.535], [5.548, 1.796, 17.302], [0.813, 2.128, 5.804], [2.638, 7.77, 14.85], [2.126, 0.716, 7.697], [4.185, 2.222, 16.457], [2.816, 8.226, 12.303], [6.137, 9.443, 6.084], [0.42, 2.619, 16.693], [1.598, 7.396, 10.097], [1.796, 8.198, 13.558], [9.794, 5.748, 11.46], [4.068, 4.493, 13.477], [5.452, 5.758, 7.206], [8.598, 2.982, 13.262], [3.242, 7.932, 6.415], [4.287, 6.706, 6.599], [6.309, 7.132, 10.765], [4.372, 2.923, 6.608], [5.309, 5.519, 8.813], [2.576, 1.965, 11.053], [9.218, 8.409, 11.96], [4.228, 4.534, 20.99], [0.402, 4.514, 17.374], [2.506, 3.24, 22.536], [4.256, 4.654, 23.022], [6.228, 7.197, 20.483], [2.448, 3.775, 20.292], [4.256, 9.901, 23.035], [6.01, 5.766, 22.742], [4.26, 9.159, 18.778], [9.505, 3.236, 22.54], [0.756, 4.651, 23.022], [2.318, 7.304, 20.495], [2.379, 5.665, 19.496], [2.506, 0.514, 22.739], [9.596, 8.806, 20.442], [4.255, 8.527, 24.507], [2.002, 7.662, 16.793], [7.752, 3.278, 24.494], [2.274, 1.846, 17.057], [8.67, 6.436, 13.715], [9.507, 1.985, 24.124], [2.505, 8.488, 22.552], [4.252, 3.282, 24.493], [0.757, 9.899, 23.035], [5.77, 3.069, 18.261], [0.772, 9.868, 20.929], [9.704, 3.9, 18.909], [8.926, 7.858, 16.945], [7.92, 9.813, 20.932], [7.758, 4.652, 23.025], [0.755, 6.086, 24.553], [7.844, 9.143, 15.999], [4.256, 0.843, 24.552], [6.003, 3.241, 22.538], [6.003, 8.489, 22.552], [7.861, 1.829, 19.91], [8.261, 7.179, 20.438], [0.756, 0.842, 24.554], [0.759, 3.28, 24.492], [0.547, 4.508, 20.987], [2.506, 7.233, 24.131], [0.898, 2.05, 20.322], [7.761, 6.085, 24.555], [9.506, 0.508, 22.744], [6.008, 0.514, 22.741], [0.202, 8.363, 16.266], [9.089, 9.233, 18.525], [3.943, 9.953, 20.759], [9.931, 5.025, 15.637], [9.507, 5.764, 22.737], [9.504, 8.485, 22.55], [4.256, 6.087, 24.551], [9.557, 5.69, 20.06], [7.754, 9.899, 23.037], [6.006, 1.99, 24.122], [2.242, 3.525, 18.199], [2.392, 0.647, 20.314], [8.077, 4.398, 20.924], [1.927, 5.718, 16.63], [2.507, 1.99, 24.121], [2.193, 8.334, 18.808], [2.505, 5.766, 22.737], [4.062, 8.119, 17.048], [4.281, 7.519, 20.18], [9.498, 2.719, 20.51], [7.756, 0.84, 24.557], [9.508, 7.232, 24.131], [0.756, 8.527, 24.507], [6.008, 7.235, 24.133], [6.172, 5.574, 19.469], [7.751, 8.526, 24.508], [5.318, 0.401, 18.192], [5.584, 8.641, 14.836], [6.226, 8.586, 19.028], [8.53, 0.068, 11.102], [7.838, 4.038, 14.336], [3.636, 2.151, 20.191], [2.53, 0.319, 18.307], [6.762, 1.471, 16.312], [0.643, 7.084, 13.249], [1.441, 4.419, 13.966], [7.68, 6.278, 16.098], [4.52, 5.233, 17.556], [6.085, 3.536, 20.27], [9.465, 0.703, 15.371], [9.922, 6.312, 18.167], [7.343, 10.462, 18.97], [3.984, 0.015, 13.986], [5.456, 2.249, 14.049]]}, "structure_after_r2SCAN": {"cell_angstrom": [10.5, 10.5, 30.0], "elements": "O Si O O O O Si O O O Si O O O Si O O Si O Si O Si O O O Si O Si Si O Si Si O O O O Si O O O O O Si O O O O O Si Si Si Si O O O O O O O O Si O O Si Si Si O O Si O Si O O Hf O Hf Hf Hf Hf O Hf O Hf Hf O O Hf O Hf O Hf O Hf O O Hf O O O Hf O Hf O O O O O O O O O O Hf O O O O O O O O O O O Hf Hf Hf O Hf O O Hf O O O O Hf O Hf O Hf O O O Ba O Ba O O O O O Ba O Ba Yb Ba O Yb O Ba", "tags": "01010000100110100100010101110100001000111101111011010101101111101001001111221122122112121211222211111221222112212122211112221221111212111222212111111111111111111", "positions_angstrom": [[2.121, 7.28, 5.443], [5.733, 8.555, 10.118], [10.264, 1.556, 8.178], [1.463, 1.0, 15.137], [2.691, 8.242, 7.932], [8.355, 8.876, 6.998], [4.831, 10.38, 6.327], [0.05, 10.174, 6.217], [1.16, 9.653, 13.355], [6.27, 8.581, 8.565], [0.687, 0.964, 6.954], [4.122, 8.236, 10.145], [1.27, 2.413, 10.203], [10.127, 7.461, 5.814], [3.007, 7.366, 10.895], [0.096, 8.623, 8.23], [5.405, 4.219, 6.593], [6.193, 5.65, 10.173], [1.073, 3.748, 7.783], [0.381, 2.865, 8.937], [3.674, 9.359, 5.748], [8.852, 4.538, 10.648], [3.021, 3.514, 5.92], [9.863, 2.76, 13.649], [0.8, 4.905, 5.459], [8.21, 5.364, 14.915], [5.599, 4.719, 11.364], [2.173, 0.379, 13.819], [0.868, 6.426, 6.027], [3.581, 3.156, 11.197], [1.425, 3.586, 6.208], [3.498, 0.993, 8.549], [4.831, 1.484, 5.853], [4.603, 10.494, 7.919], [6.209, 9.824, 10.912], [6.742, 6.724, 6.836], [9.913, 8.779, 6.768], [4.023, 2.496, 8.151], [3.276, 0.81, 10.132], [2.125, 1.464, 12.541], [-0.268, 6.772, 20.76], [8.231, 3.474, 11.691], [6.857, 8.356, 7.08], [7.662, 5.15, 9.768], [3.264, 5.773, 11.024], [9.713, 3.73, 9.57], [7.567, 1.523, 13.314], [1.055, 6.288, 7.645], [4.043, 4.592, 11.829], [9.52, 6.935, 12.456], [1.317, 7.613, 8.535], [5.009, 1.582, 17.316], [0.813, 2.128, 5.804], [2.268, 7.794, 14.914], [2.126, 0.716, 7.697], [3.644, 1.991, 16.464], [2.878, 7.938, 12.398], [6.137, 9.443, 6.084], [-0.02, 2.49, 16.667], [1.571, 7.467, 10.11], [1.667, 8.11, 13.463], [9.718, 5.691, 11.375], [3.782, 4.502, 13.396], [5.452, 5.758, 7.206], [8.347, 2.944, 13.235], [3.242, 7.932, 6.415], [4.287, 6.706, 6.599], [6.317, 7.149, 10.743], [4.372, 2.923, 6.608], [5.309, 5.519, 8.813], [2.558, 1.939, 11.062], [9.056, 8.342, 11.961], [3.611, 4.12, 21.037], [-0.062, 4.331, 17.471], [1.888, 2.787, 22.602], [3.639, 4.201, 23.088], [5.638, 6.958, 20.606], [1.824, 3.404, 20.381], [3.638, 9.448, 23.101], [5.393, 5.313, 22.807], [3.733, 8.907, 18.833], [8.887, 2.783, 22.606], [0.138, 4.198, 23.088], [1.707, 7.094, 20.532], [1.68, 5.353, 19.662], [1.888, 0.061, 22.805], [8.974, 8.412, 20.58], [3.637, 8.074, 24.573], [1.515, 7.548, 16.783], [7.134, 2.826, 24.56], [1.78, 1.61, 17.067], [8.608, 6.262, 13.622], [8.889, 1.532, 24.189], [1.888, 8.035, 22.618], [3.635, 2.829, 24.558], [0.14, 9.447, 23.101], [5.142, 2.804, 18.352], [0.22, 9.395, 21.018], [9.199, 3.612, 18.933], [8.53, 7.651, 17.052], [7.278, 9.396, 20.983], [7.14, 4.199, 23.091], [0.138, 5.633, 24.618], [7.277, 9.145, 16.649], [3.639, 0.39, 24.618], [5.386, 2.789, 22.604], [5.386, 8.036, 22.618], [7.368, 1.426, 19.794], [7.657, 6.79, 20.499], [0.139, 0.389, 24.619], [0.141, 2.827, 24.558], [-0.087, 4.075, 21.07], [1.889, 6.78, 24.197], [0.259, 1.637, 20.339], [7.144, 5.633, 24.621], [8.888, 0.056, 22.81], [5.391, 0.061, 22.807], [-0.301, 8.225, 16.245], [8.76, 8.876, 18.685], [3.244, 9.49, 20.789], [9.54, 4.9, 15.72], [8.89, 5.311, 22.803], [8.887, 8.032, 22.616], [3.638, 5.634, 24.617], [8.972, 5.331, 20.138], [7.137, 9.446, 23.103], [5.389, 1.537, 24.188], [1.72, 3.259, 18.278], [1.722, 0.256, 20.311], [7.522, 3.971, 20.983], [1.427, 5.614, 16.712], [1.889, 1.537, 24.187], [1.621, 8.049, 18.804], [1.887, 5.313, 22.802], [3.558, 7.88, 17.125], [3.698, 7.1, 20.075], [8.903, 2.374, 20.516], [7.139, 0.388, 24.623], [8.89, 6.779, 24.197], [0.139, 8.074, 24.573], [5.39, 6.782, 24.198], [5.633, 5.264, 19.713], [7.134, 8.073, 24.574], [4.816, 0.106, 18.105], [5.116, 8.622, 15.168], [5.652, 8.314, 19.114], [8.481, 0.066, 11.145], [7.52, 4.0, 14.263], [2.962, 1.737, 20.283], [1.98, 0.049, 18.291], [6.241, 1.39, 16.299], [0.539, 6.99, 13.131], [1.173, 4.386, 14.06], [7.34, 6.329, 15.893], [3.828, 5.118, 17.969], [5.518, 3.202, 20.343], [8.888, 0.756, 15.531], [9.294, 6.061, 18.238], [6.905, 10.046, 18.777], [3.703, -0.01, 14.064], [5.148, 2.216, 14.038]]}, "run_times": ["melt and quench of 2 cells with the learned potential PET-MAD, 64 runs (161 atoms): 2,278 to 5,481 s each on 4 vCPUs (AMD EPYC, Intel Xeon).", "r²SCAN relaxation in VASP, 127 runs (161 atoms): 1,347 to 9,140 s each on 16 vCPUs (AMD EPYC, Intel Xeon).", "HSE06 single point in VASP, 4 runs (161 atoms): 1,898 to 2,344 s each on 16 vCPUs (AMD EPYC)."]}